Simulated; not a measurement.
{"formula": "YInS3", "space_group": "P2_1/m", "property": "Seebeck coefficient against doping and temperature", "of": {"carriers": "holes"}, "method": {"name": "Boltzmann equation at a constant relaxation time, on r²SCAN's bands with spin–orbit coupling and without rVV10", "program": "The DFT code and BoltzTraP2 26.3.1", "known_error": "In our only tests with gaps over 1 eV in r²SCAN, on three oxides and TiCoSb, whose gaps reach 2.2 eV, it fell short of all 14 measured coefficients, typically by a third. Our checks add no k-points between the lines that a note describes, so a value can occasionally be off by several times what they show, above all where many bands cross near an edge, as in a supercell."}, "notes": ["Each mass is that of one parabolic band with as many holes and the same conductivity or Seebeck coefficient.", "The values without an axis are for grains of all orientations side by side. In so low a symmetry the axes are the conductivity's principal ones, which are found anew at each doping and temperature.", "While one sign of carrier conducts, the coefficient depends on how the relaxation time changes with energy, and not on its length. The second set of values has scattering in proportion to the density of states, which in doped crystals missed measurements by more, nearly always falling short, and sometimes had the wrong sign.", "Doping only moves the Fermi level in the static crystal's bands, which is crude at 10²¹ per cm³. Phonon drag and polarons are left out, and whether the crystal can be so doped or so heated isn't calculated.", "The remaining notes are on the crystal's structure and ground state.", "The gap in r²SCAN+rVV10 is typically 20 to 30% too narrow, by our tests."], "caution": "Some of these results are doubtful; see the notes after them.", "structure": {"cell": {"a": 6.703, "b": 4.049, "c": 10.337, "beta": 103.45}, "sites": [["Y", "2e", 0.0178, 0.25, 0.334], ["In", "2e", 0.479, 0.25, 0.8231], ["S", "2e", 0.2149, 0.25, 0.5923], ["S", "2e", 0.6863, 0.25, 0.107], ["S", "2e", 0.8098, 0.25, 0.7706]], "relaxed_in": "r²SCAN+rVV10", "starting_structure": "a calculated one from the Alexandria database"}, "values": {"net_doping_per_cm3": [1e+18, 1e+19, 1e+20, 1e+21], "seebeck_coefficient_microvolt_per_K": {"300 K": [593, 396, 210, 63], "600 K": [698, 500, 305, 132], "900 K": [764, 566, 369, 187]}, "seebeck_coefficient_with_scattering_by_density_of_states_microvolt_per_K": {"300 K": [509, 312, 131, 2], "600 K": [616, 418, 224, 58], "900 K": [683, 485, 288, 109]}, "seebeck_coefficient_by_axis_microvolt_per_K": {"best conducting": {"300 K": [583, 387, 202, 39], "600 K": [674, 476, 280, 97], "900 K": [734, 536, 339, 222]}, "second": {"300 K": [594, 396, 205, 115], "600 K": [752, 554, 359, 182], "900 K": [808, 610, 413, 156]}, "third": {"300 K": [621, 424, 241, 50], "600 K": [685, 487, 291, 119], "900 K": [754, 556, 359, 180]}}, "conductivity_over_relaxation_time_1e18_per_ohm_m_s": {"300 K": [0.018, 0.18, 1.7, 11], "600 K": [0.012, 0.12, 1.1, 8.5], "900 K": [0.0084, 0.084, 0.82, 6.9]}, "conductivity_over_relaxation_time_by_axis_1e18_per_ohm_m_s": {"best conducting": {"300 K": [0.031, 0.31, 2.9, 16], "600 K": [0.017, 0.17, 1.7, 11], "900 K": [0.011, 0.11, 1.1, 8.3]}, "second": {"300 K": [0.014, 0.14, 1.3, 9.5], "600 K": [0.0096, 0.096, 0.96, 9.2], "900 K": [0.0087, 0.087, 0.87, 8.1]}, "third": {"300 K": [0.011, 0.11, 1.0, 6.9], "600 K": [0.0082, 0.082, 0.78, 5.3], "900 K": [0.0055, 0.055, 0.54, 4.3]}}, "fermi_level_below_the_valence_band_top_eV": {"300 K": [-0.11, -0.05, 0.02, 0.12], "600 K": [-0.3, -0.18, -0.05, 0.09], "900 K": [-0.51, -0.33, -0.15, 0.05]}, "conductivity_mass_in_electron_masses": {"300 K": [1.5, 1.5, 1.6, 2.6], "600 K": [2.4, 2.4, 2.5, 3.3], "900 K": [3.4, 3.4, 3.4, 4.1]}, "seebeck_mass_in_electron_masses": {"300 K": [2.2, 2.2, 2.3, 2.2], "600 K": [2.4, 2.4, 2.5, 2.6], "900 K": [2.7, 2.7, 2.7, 2.9]}, "highest_power_factor_over_relaxation_time_1e10_W_per_m_K2_s": {"300 K": 8.5, "600 K": 16, "900 K": 24}, "doping_at_that_power_factor_per_cm3": {"300 K": 2e+20, "600 K": 5e+20, "900 K": 1e+21}, "seebeck_coefficient_at_that_power_factor_microvolt_per_K": {"300 K": 156, "600 K": 173, "900 K": 187}, "gap_of_these_bands_eV": 2.39}, "ground_state": {"method": "r²SCAN+rVV10", "program": "dft", "energy_above_hull_meV_per_atom": 81, "magnetic_order": "none"}, "notes_on_the_results": {"notes": ["The bands have a gap of 2.39 eV, against a gap of 2.39 eV without spin–orbit coupling.", "Within 0.3 eV of their top, the valence bands have maxima at the zone-boundary point k = (0.5, 0, −0.5) (one valley), at Γ (one valley, 0.03 eV lower), at Γ (one valley, 0.15 eV lower) and at Γ (one valley, 0.25 eV lower). Here k is in the reciprocal axes of the conventional cell. Valleys with a barrier of under 15 meV between them count as one. Where two bands cross, the interpolation can make the crossing look like a valley.", "The sums count the calculated bands' states within 1.2 eV of the band edges, with BoltzTraP2's limit on the Fermi function's argument (fd._FD_XMAX) set to 60. For the second set, our script finds the mean squared velocity at each energy in bins of 0.005 meV, on up to eight randomly shifted k-meshes.", "BoltzTraP2 interpolated the bands from 530 k-points that symmetry leaves distinct, and misses further points near the edges by about 1 meV. The crystal's lattice planes lie up to 10.1 Å apart, so each k-point near a band edge was put on a line of 12 across the zone, at right angles to those planes. As a check, the sums were repeated with lines of half as many, and with a Fourier series that is smoother from one line to the next, each time with other random shifts. That changes the given tables of Seebeck coefficients and conductivities by 4% or less, with a coefficient's size taken as at least 86 μV/K and at most 500.", "The highest power factor is sought among the dopings of 10¹⁷ to 10²¹ per cm³ that give the coefficient the carriers' own sign, and leave the Fermi level within 0.5 eV of the gap. At 900 K it is still rising at one of those limits."]}, "run_times": {"this_property": ["r²SCAN single point, 2 runs (10 atoms): 6 s (36 k-points) and 11 s (144 k-points) on 4 vCPUs (AMD EPYC).", "r²SCAN single point with band energies (10 atoms, 36 k-points, bands at 83 k-points): 6 s on 16 vCPUs (AMD EPYC).", "r²SCAN single point with band energies (10 atoms, 36 k-points, bands at 10 k-points): 8 s on 4 vCPUs (AMD EPYC).", "r²SCAN+SOC single point with band energies, 3 runs (10 atoms, 36 k-points): from 11 s (bands at 46 k-points) to 18 s (bands at 119 k-points) on 16 vCPUs (AMD EPYC), summing to 46 s.", "r²SCAN+SOC single point with band energies, 2 runs (10 atoms, 36 k-points): 22 s (bands at 156 k-points) and 53 s (bands at 155 k-points) on 16 vCPUs (Intel Xeon).", "BoltzTraP2, band interpolation and Boltzmann transport, 3 runs (10 atoms, 11 bands): from 11 s (530 irreducible k-points) to 13 s (332 irreducible k-points) on 4 vCPUs (AMD EPYC), summing to 35 s.", "BoltzTraP2, band interpolation and search for valleys (10 atoms, 11 bands, 225 irreducible k-points): 3 s on 4 vCPUs (AMD EPYC).", "Together these used 38 vCPU-minutes."]}}